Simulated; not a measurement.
{"formula": "Ba2GaSn2", "space_group": "C2/m", "property": "Bader charges", "method": {"name": "r²SCAN, with Bader's analysis of the density", "program": "our DFT code", "known_error": "In our tests on over 100 crystals, our DFT code's and VASP's mean charges of an element differed by 0.01 e in the median, and by about 0.3 e at most, in perchlorates, where our DFT code's match a calculation with all the electrons."}, "notes": ["Sites are numbered by element in the order of the structure's list, and are given only where an element's atoms differ by 0.05 e or more.", "A Bader charge is not an oxidation state: in a salt it's usually smaller, and in an alloy it also counts how the atoms share the space.", "Our own script averages the atoms' charges, and gives any maximum of the density on a bond between two like atoms of a non-metal or metalloid to those atoms.", "Electrons between the atoms, as in an electride, count as an atom's unless the density has a maximum there.", "The values leave out spin–orbit coupling."], "structure": {"cell": {"a": 12.956, "b": 4.971, "c": 11.916, "beta": 117.79}, "sites": [["Ba", "4i", 0.0001, 0, 0.1603], ["Ba", "4i", 0.1824, 0, 0.6106], ["Ga", "4i", 0.3045, 0, 0.156], ["Sn", "4i", 0.3221, 0, 0.9298], ["Sn", "4i", 0.4784, 0, 0.6153]], "relaxed_in": "r²SCAN", "starting_structure": "a calculated one from the Alexandria database"}, "values": {"mean_charges_e": {"Ba": 1.17, "Ga": -0.4, "Sn": -0.97}, "charges_of_unlike_sites_e": {"Sn1": -0.75, "Sn2": -1.2}, "mean_basin_volumes_Å3": {"Ba": 31.1, "Ga": 26.1, "Sn": 40.7}}, "ground_state": {"method": "r²SCAN", "program": "our DFT code", "energy_above_hull_meV_per_atom": 57, "magnetic_order": "none"}, "run_times": {"this_property": ["Our DFT code, r²SCAN single point with Bader charges (10 atoms, 288 k-points): 17 s on 16 vCPUs (AMD EPYC)."]}}